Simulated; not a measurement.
{"formula": "PdAu3Zn", "space_group": "P-1", "property": "plasma frequency and Fermi velocity", "method": {"name": "r²SCAN", "program": "The DFT code and BoltzTraP2 26.3.1", "known_error": "In our tests on 28 metals, its plasma frequencies missed the measured ones by 13% in the median and were mostly too high, most of all in the magnets Fe and FeSn, at 1.7 and 2.6 times the measured."}, "notes": ["BoltzTraP2 interpolated the bands from 14375 irreducible k-points. The sums over the Fermi surface are at 300 K, without spin–orbit coupling. The plasma frequency is Drude's, unscreened. All electrons are taken to have one mean free path λ, which isn't calculated. Correlations that make electrons heavier are left out."], "values": {"plasma_frequency_eV": 6.91, "rms_fermi_velocity_1e5_m_per_s": 9.88, "resistivity_times_mean_free_path_1e-16_ohm_m2": 10.6, "lowest_plasma_frequency_eV": 6.51, "highest_plasma_frequency_eV": 7.22, "resistivity_times_mean_free_path_along_best_axis_1e-16_ohm_m2": 9.67, "resistivity_times_mean_free_path_along_worst_axis_1e-16_ohm_m2": 11.7}, "structure": {"cell": {"a": 4.923, "b": 4.933, "c": 7.446, "alpha": 81.87, "beta": 72.69, "gamma": 70.49}, "sites": [["Pd", "2i", 0.1257, 0.28, 0.1873], ["Au", "2i", 0.0464, 0.7591, 0.3958], ["Au", "2i", 0.272, 0.7715, 0.0009], ["Au", "2i", 0.4575, 0.7436, 0.605], ["Zn", "2i", 0.3448, 0.2528, 0.8015]], "relaxed_in": "r²SCAN", "starting_structure": "a calculated one from the Alexandria database"}, "ground_state": {"method": "r²SCAN", "program": "dft", "energy_above_hull_meV_per_atom": 54, "magnetic_order": "none"}, "notes_on_the_results": {"notes": ["The plasma frequency is 7.22 eV at 9° from [110], 6.97 at 14° from [1−1−1] and 6.51 at 19° from [01−1], with a root mean square of 6.91. On their own k-mesh, these sums have 0.30 states per eV and atom at the Fermi level.", "The resistivity times λ is 9.67 × 10⁻¹⁶ Ω m² at 7° from [110], 10.5 at 21° from [1−1−1] and 11.7 at 17° from [1−11], with a harmonic mean of 10.6."]}, "run_times": {"this_property": ["r²SCAN single point with band energies, 27 runs (10 atoms, 315 k-points): from 17 s (bands at 242 k-points) to 84 s (bands at 1,053 k-points) on 16 vCPUs, summing to 16 min.", "BoltzTraP2, band interpolation and Boltzmann transport, 3 runs (10 atoms, 7 bands): from 13 s (242 irreducible k-points) to 27 s (1,882 irreducible k-points) on 4 vCPUs (AMD EPYC), summing to 56 s.", "BoltzTraP2, band interpolation and Boltzmann transport, 2 runs (10 atoms, 7 bands): 62 s (5,266 irreducible k-points) and 12 min (14,375 irreducible k-points) on 32 vCPUs.", "Together these used 11 vCPU-hours."]}}